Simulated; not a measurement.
{"formula": "RbK2LuV2O8", "space_group": "P-3m1", "property": "band gap", "method": {"name": "HSE06, without phonons or spin–orbit coupling, but for the values that name the coupling", "program": "dft"}, "structure": {"cell": {"a": 5.884, "c": 7.593}, "sites": [["Rb", "1a", 0, 0, 0], ["K", "2d", "1/3", "2/3", 0.311], ["Lu", "1b", 0, 0, 0.5], ["V", "2d", "1/3", "2/3", 0.7514], ["O", "2d", "1/3", "2/3", 0.9685], ["O", "6i", 0.174, 0.826, 0.6711]], "relaxed_in": "r²SCAN", "starting_structure": "a calculated one from the Materials Project"}, "values": {"band_gap_eV": 4.99, "gap_type": "indirect", "valence_top_at": "M", "conduction_bottom_at": "Γ", "least_direct_gap_eV": 5.12, "least_direct_gap_at": "Γ", "band_gap_with_spin_orbit_eV": 4.96}, "ground_state": {"method": "r²SCAN", "program": "dft", "energy_above_hull_meV_per_atom": 0, "band_gap_eV": 3.8, "magnetic_order": "none"}, "notes_on_the_results": {"notes": ["The gap with spin–orbit coupling is HSE06's, less the 0.03 eV that the coupling takes from the gap in r²SCAN on this structure."], "on_the_method": {"known_error": "In our tests on 35 oxides of early transition metals to which it gave over 4 eV, HSE06's gap was always wider than the measured one, mostly an edge of absorption, by 1.0 eV on average."}}, "run_times": {"this_property": ["HSE06 single point with band energies (14 atoms, 36 k-points, bands at 3 k-points): 29 s on 16 vCPUs (Intel Xeon).", "r²SCAN+SOC single point with band energies (14 atoms, 48 k-points, with a search for the band edges over many further k-points): 8 s on 16 vCPUs (AMD EPYC).", "Together these used 9.9 vCPU-minutes.", "Of these, the runs added for a study of the band edges with spin–orbit coupling (methods run: r²SCAN+SOC) used 2.1 vCPU-minutes.", "A calculation may also rest on runs that weren't added for it."]}}